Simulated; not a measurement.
{"formula": "CsInCl3", "space_group": "I4/m", "property": "the band gap in LAK, TASK, mTASK or HLE17, semilocal stand-ins for a hybrid", "method": {"name": "a meta-GGA made for gaps, starting from the crystal as relaxed in r²SCAN+rVV10", "program": "VASP 6.6.1", "settings": {"functional": "TASK"}, "run_in": "TASK", "in_general": "Each meta-GGA is self-consistent on the ground state's structure and magnetic order, without spin–orbit coupling. Against measured gaps, our mean signed errors for s–p semiconductors and for insulators over 4.5 eV were: TASK +0.1 and −0.5 eV, mTASK +0.4 and +0.5, LAK −0.2 and −2.4, HLE17 −0.3 and −1.7, and r²SCAN −0.6 and −2.5. All were low for oxides with empty d shells, and TASK averaged −0.7 in oxides and fluorides. VASP gives the levels, and our own scripts find the band edges. Any check in GPAW calls Libxc through a wrapper of our own for LAK and HLE17, and makes some of its PAW files afresh."}, "values": {"band_gap_in_TASK_in_eV": 2.75, "excess_of_the_least_direct_gap_over_the_band_gap_in_TASK_in_eV": 0.08}, "structure": {"cell": {"a": 16.86, "c": 10.983}, "sites": [["Cs", "4d", 0, 0.5, 0.25], ["Cs", "16i", 0.1095, 0.2113, 0.2206], ["In", "2a", 0, 0, 0], ["In", "2b", 0, 0, 0.5], ["In", "8h", 0.0915, 0.6927, 0], ["In", "8h", 0.2451, 0.4165, 0], ["Cl", "4e", 0, 0, 0.2704], ["Cl", "8h", 0.048, 0.8358, 0], ["Cl", "8h", 0.0513, 0.3523, 0], ["Cl", "8h", 0.1368, 0.5521, 0], ["Cl", "8h", 0.2349, 0.7394, 0], ["Cl", "8h", 0.3631, 0.5619, 0], ["Cl", "16i", 0.0929, 0.698, 0.2328]], "relaxed_in": "r²SCAN+rVV10", "starting_structure": "a calculated one from the Open Quantum Materials Database"}, "notes_on_the_results": {"notes": ["Band gap in TASK, by VASP, on the structure that r²SCAN+rVV10 gave: 2.75 eV, indirect, from the zone-boundary point k = (0.5, 0.5, 0) to the zone-boundary point k = (0.5, 0, 0.5). The least direct gap is 2.83 eV, at the zone-boundary point k = (0.5, 0, 0.5). Here k is in the reciprocal axes of the conventional cell.", "Band gap in r²SCAN+rVV10 itself, by our DFT code in the ground state: 2.09 eV, indirect, from the zone-boundary point k = (0.5, 0.5, 0) to the zone-boundary point k = (0.5, 0, 0.5)."]}, "run_times": {"this_calculation": ["VASP, TASK ground state and band-edge search (50 atoms, 3×3×3 k-mesh): 4.4 h on 16 vCPUs (Intel Xeon)."]}}